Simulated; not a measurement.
{"formula": "Cs4PbO4", "space_group": "P2_1/c", "property": "electric field gradients and quadrupole couplings", "method": {"name": "r²SCAN+rVV10", "program": "dft", "known_error": "In our tests on 74 crystals, 83 quadrupole couplings of various elements lay typically 10% from the measured ones, and within 25% four times in five, though small ones can be far off."}, "notes": ["The gradients are for atoms at rest. Vzz is the tensor's principal value of largest size. A coupling is the size of eQVzz/h, for the isotope's tabulated quadrupole moment Q (Stone, IAEA, INDC(NDS)-0833, 2021). A site's number counts its element's sites in the structure's order.", "Spin–orbit coupling is left out, which can move the gradients at and beside Pb. In our tests it moved some heavy elements' by next to nothing, and Bi's in Bi₂Se₃ by over half.", "We haven't compared a gradient at Pb with measurement, so the known error doesn't cover it.", "The remaining notes are on the crystal's structure and ground state.", "The gap in r²SCAN+rVV10 is typically 20 to 30% too narrow, by our tests."], "caution": "Some of these results are doubtful; see the notes after them.", "structure": {"cell": {"a": 7.188, "b": 19.762, "c": 7.1, "beta": 112.11}, "sites": [["Cs", "4e", 0.1475, 0.0831, 0.2171], ["Cs", "4e", 0.2033, 0.2167, 0.6779], ["Cs", "4e", 0.2865, 0.0156, 0.7478], ["Cs", "4e", 0.3193, 0.6883, 0.3287], ["Pb", "4e", 0.2432, 0.623, 0.8051], ["O", "4e", 0.0654, 0.6945, 0.5968], ["O", "4e", 0.076, 0.5942, -0.0221], ["O", "4e", 0.2827, 0.5481, 0.6177], ["O", "4e", 0.4894, 0.1666, 0.4999]], "relaxed_in": "r²SCAN+rVV10", "starting_structure": "a measured one from the Crystallography Open Database"}, "values": {"sites": {"Cs1": {"Vzz_1e21_V_per_m2": 11.8, "asymmetry": 0.38, "isotope": "133Cs", "quadrupole_coupling_size_MHz": 0.98, "highest_NQR_line_MHz": 0.207}, "Cs2": {"Vzz_1e21_V_per_m2": -11.8, "asymmetry": 0.49, "isotope": "133Cs", "quadrupole_coupling_size_MHz": 0.977, "highest_NQR_line_MHz": 0.204}, "Cs3": {"Vzz_1e21_V_per_m2": -13.0, "asymmetry": 0.67, "isotope": "133Cs", "quadrupole_coupling_size_MHz": 1.08, "highest_NQR_line_MHz": 0.221}, "Cs4": {"Vzz_1e21_V_per_m2": 11.9, "asymmetry": 0.57, "isotope": "133Cs", "quadrupole_coupling_size_MHz": 0.99, "highest_NQR_line_MHz": 0.205}, "Pb": {"Vzz_1e21_V_per_m2": -6.9, "asymmetry": 1.0}, "O1": {"Vzz_1e21_V_per_m2": 11.2, "asymmetry": 0.14, "Vzz_axis": "towards a neighbouring Pb", "isotope": "17O", "quadrupole_coupling_size_MHz": 6.91, "highest_NQR_line_MHz": 2.07}, "O2": {"Vzz_1e21_V_per_m2": 12.5, "asymmetry": 0.04, "Vzz_axis": "towards a neighbouring Pb", "isotope": "17O", "quadrupole_coupling_size_MHz": 7.74, "highest_NQR_line_MHz": 2.32}, "O3": {"Vzz_1e21_V_per_m2": 12.6, "asymmetry": 0.09, "Vzz_axis": "towards a neighbouring Pb", "isotope": "17O", "quadrupole_coupling_size_MHz": 7.81, "highest_NQR_line_MHz": 2.34}, "O4": {"Vzz_1e21_V_per_m2": 13.0, "asymmetry": 0.06, "Vzz_axis": "towards a neighbouring Pb", "isotope": "17O", "quadrupole_coupling_size_MHz": 8.04, "highest_NQR_line_MHz": 2.41}}}, "ground_state": {"method": "r²SCAN+rVV10", "program": "dft", "energy_above_hull_meV_per_atom": 0, "magnetic_order": "none"}, "notes_on_the_results": {"notes": ["By Löwdin's projections, O2's p orbital along the axis of Vzz holds 1.43 electrons, and the two across it 1.74 each on average; O3's p orbital along the axis of Vzz holds 1.42 electrons, and the two across it 1.75 each on average; O4's p orbital along the axis of Vzz holds 1.42 electrons, and the two across it 1.75 each on average. These counts move charge from anions to cations, so they compare only between sites with like neighbours, and to about 0.03 electron. In our tests such counts followed large changes of a gradient, but not always those of about 10%.", "Where the asymmetry is near 1, Vzz's sign and axis say little."]}, "run_times": {"this_property": ["r²SCAN+rVV10 single point with electric field gradients (36 atoms, 60 k-points): 39 s on 16 vCPUs (AMD EPYC).", "r²SCAN+rVV10 single point (36 atoms, 60 k-points): 46 s on 16 vCPUs (AMD EPYC).", "Together these used 23 vCPU-minutes."]}}